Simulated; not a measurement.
{"material": "ZrO2 with Ce on 12.5% of the cation sites, with the dopants in quasi-random arrangement 2, stress-free", "series": ["ZrO2 with 4 Ce on cation sites, in a cell of 32 formula units, stress-free: the dopants' arrangement changes", "ZrO2 with 4 X on cation sites, in a cell of 32 formula units, with the dopants in quasi-random arrangement 2, stress-free: the element X changes", "ZrO2 with n Ce on cation sites, in a cell of 32 formula units, with the dopants in quasi-random arrangement 2, stress-free: the number n changes"], "method": "Plane-wave PAW DFT in our DFT code, with static nuclei, in a neutral periodic cell of 32 formula units, Zr28Ce4O64. Structures were searched with the learned potential PET-MAD, which also proposed the steps, and relaxed on r²SCAN+rVV10's forces at the k-point (¼, ¼, ¼). Values in r²SCAN, PBEsol and LDA are each relaxed again in that functional, on its own lattice, and HSE06's are single points on the r²SCAN+rVV10 structures. Energies, gaps and charges are taken on four k-points that include Γ, after a search for lower electronic states, which also tries spin in the main method, and in the others if the gap is narrow. A gap is between the last filled and the first empty level there, a defect's included. The smooth cutoff is centred at 570 eV, or 510 eV in HSE06. The cell's edges are free and its angles held, but for the monoclinic phase's own. The polar phase's long axis is a, its polar and spacer layers alternate along b, and its polar axis is c. Space groups are those of the pure oxides. Each phase was tested for a plateau by relaxing its atoms further, towards 0.001 eV/Å, and then its cell if they moved, and any fall of over 0.5 meV per formula unit was kept. The cations are in one fixed quasi-random arrangement. VASP 6.6.1 repeated the r²SCAN+rVV10 points at (¼, ¼, ¼) and 600 eV. Coordinations are Hoppe's effective ones, with their weighted bond lengths. The search for the tetragonal phase leans against forms in which Hf and Zr lose their eighth bond, and of two searches for a sevenfold phase, one that keeps it whole is preferred to one that half collapses. Two cells' levels are lined up by the mean electrostatic potential at their O atoms. There is no vibrational, surface or interface energy.", "known_errors": ["The checks against measurements give mean differences, for r²SCAN+rVV10 unless another method is named. Our marks were set beforehand. A value's is in brackets, and changes between compositions or stresses have to be within 50% of their size, with 80% going the right way.", "The polar phase's lattice constants, against measured ones of HfO2 with Ce, Y or Zr and of ZrO2: 0.6% off on 16 values (mark 1%). This met our marks.", "The HSE06 gap, against a film of Hf0.5Zr0.5O2: 6% too high on 1 value (mark 10%). This met our marks.", "The tetragonal phase's energy over the monoclinic's at 0 K, against the heats of that change in hot HfO2 and ZrO2: 28% too high on 2 values (mark 30%); the change is 98% off. This missed our marks.", "Whether the dopants with which one lab found a high remanent polarisation (Y, La, Sr, Ba, Nd, Sm and Er) favour polar over monoclinic HfO2, at 6.25%, more than those with a low one (Al, Ga, In, Mg, Co and Ni): 42 of 42 pairs go the right way. This met our marks. The order within either group wasn't tested.", "Which way HfO2's phases move with more Y, Sr, Ba, Mg or Ce, against experiment: 5 of 6 go the right way. This met our marks. The wrong one is Mg's.", "Other dopants weren't checked, nor the effects of vacancies or strain.", "VASP's r²SCAN+rVV10 differs by 6% on 23 energies (of 36 meV per formula unit on average).", "In undoped crystals, on 33 energies (of 47 meV per formula unit on average), the differences from the RPA are 6% for r²SCAN+rVV10, 33% for r²SCAN, 13% for PBEsol, 35% for LDA and 50% for HSE06.", "A doped cell's stress-free phases are searched twice, the second time harder. So a lower form may remain.", "Another quasi-random arrangement of the dopants changed 84 energies between phases by 24% on average, and 28 meV per formula unit at most."], "energy_over_the_polar_phase_meV_per_formula_unit": {"monoclinic (P2₁/c)": {"r²SCAN+rVV10": -4.9, "r²SCAN": -22.9, "PBEsol": -24.9, "LDA": -8.8, "HSE06": -40.0, "r²SCAN+rVV10 in VASP": -5.6, "methods_agree_on_the_sign": "yes"}, "antipolar orthorhombic (Pbca)": {"r²SCAN+rVV10": -6.6, "r²SCAN": -2.8, "PBEsol": -4.0, "LDA": -5.6, "HSE06": -0.4, "r²SCAN+rVV10 in VASP": -6.5, "methods_agree_on_the_sign": "too close to tell"}, "tetragonal (P4₂/nmc)": {"r²SCAN+rVV10": 5.3, "r²SCAN": 11.0, "PBEsol": 2.1, "LDA": -17.8, "HSE06": 12.6, "r²SCAN+rVV10 in VASP": 5.1, "methods_agree_on_the_sign": "no"}}, "lowest_of_these": {"r²SCAN+rVV10": "antipolar or monoclinic (within 2 meV)", "r²SCAN": "monoclinic", "PBEsol": "monoclinic", "LDA": "tetragonal", "HSE06": "monoclinic", "r²SCAN+rVV10 in VASP": "antipolar or monoclinic (within 2 meV)"}, "changes": {"from": "ZrO2 with Ce on 12.5% of the cation sites, stress-free", "the polar phase's own energy, in meV per formula unit": {"r²SCAN+rVV10": 0.9, "r²SCAN": 1.1, "PBEsol": 1.0, "LDA": 1.1, "HSE06": 1.4, "methods_agree_on_the_sign": "too close to tell"}, "the monoclinic (P2₁/c) phase's energy over the polar phase's, in meV per formula unit": {"r²SCAN+rVV10": 2.4, "r²SCAN": 2.4, "PBEsol": 2.7, "LDA": 3.0, "HSE06": 2.7, "methods_agree_on_the_sign": "yes"}, "the antipolar orthorhombic (Pbca) phase's energy over the polar phase's, in meV per formula unit": {"r²SCAN+rVV10": -2.0, "r²SCAN": -2.2, "PBEsol": -2.1, "LDA": -2.2, "HSE06": -2.3, "methods_agree_on_the_sign": "too close to tell"}, "the tetragonal (P4₂/nmc) phase's energy over the polar phase's, in meV per formula unit": {"r²SCAN+rVV10": -1.9, "r²SCAN": -2.2, "PBEsol": -2.0, "LDA": -1.7, "HSE06": -2.2, "methods_agree_on_the_sign": "too close to tell"}, "the polar phase's gap, in eV": {"r²SCAN+rVV10": 0.01, "r²SCAN": 0.0, "PBEsol": 0.0, "LDA": 0.0, "HSE06": 0.0, "methods_agree_on_the_sign": "too close to tell"}, "the polar phase's last filled and first empty levels, in eV": {"HSE06": [0.0, 0.0]}}, "phases": {"polar orthorhombic (Pca2₁)": {"search": "PET-MAD relaxed 51 starts, of which 51 kept this phase, and r²SCAN+rVV10 refined 2.", "r²SCAN+rVV10": {"a_b_c_A": [5.307, 5.117, 5.135], "volume_per_cation_site_A3": 34.86, "by_element": {"Ce": {"coordination": 6.7, "bond_A": 2.268, "bader_charge_e": 2.41}, "Zr": {"coordination": 6.7, "bond_A": 2.15, "bader_charge_e": 2.69}, "O": {"coordination": 3.4, "bond_A": 2.16, "bader_charge_e": -1.33}}, "mean_anion_shifts_from_fluorite_A": {"tetragonal_along_a": 0.346, "polar_along_c": 0.268, "antipolar_along_c": 0.267}, "rms_shift_from_the_pure_phase_A": 0.1}, "r²SCAN": {"a_b_c_A": [5.323, 5.128, 5.149]}, "PBEsol": {"a_b_c_A": [5.29, 5.106, 5.123]}, "LDA": {"a_b_c_A": [5.244, 5.073, 5.085]}, "gap_eV": {"r²SCAN+rVV10": 2.31, "r²SCAN": 2.27, "PBEsol": 2.03, "LDA": 2.08, "HSE06": 3.87}}, "monoclinic (P2₁/c)": {"search": "PET-MAD relaxed 51 starts, of which 51 kept this phase, and r²SCAN+rVV10 refined 2.", "r²SCAN+rVV10": {"a_b_c_A": [5.4, 5.203, 5.214], "angles_deg": [90.0, 90.0, 98.9], "volume_per_cation_site_A3": 36.18, "by_element": {"Ce": {"coordination": 6.7, "bond_A": 2.257, "bader_charge_e": 2.41}, "Zr": {"coordination": 6.6, "bond_A": 2.144, "bader_charge_e": 2.68}, "O": {"coordination": 3.4, "bond_A": 2.158, "bader_charge_e": -1.32}}}, "r²SCAN": {"a_b_c_A": [5.409, 5.217, 5.237], "angles_deg": [90.0, 90.0, 99.1]}, "PBEsol": {"a_b_c_A": [5.362, 5.191, 5.235], "angles_deg": [90.0, 90.0, 99.4]}, "LDA": {"a_b_c_A": [5.3, 5.147, 5.212], "angles_deg": [90.0, 90.0, 99.3]}, "gap_eV": {"r²SCAN+rVV10": 2.38, "r²SCAN": 2.34, "PBEsol": 2.08, "LDA": 2.14, "HSE06": 3.92}, "last_filled_and_first_empty_levels'_shifts_from_the_polar_phase_eV": {"HSE06": [-0.04, 0.01]}}, "antipolar orthorhombic (Pbca)": {"search": "PET-MAD relaxed 51 starts, of which 51 kept this phase, and r²SCAN+rVV10 refined 2.", "r²SCAN+rVV10": {"a_b_c_A": [5.297, 5.091, 5.132], "volume_per_cation_site_A3": 34.6, "by_element": {"Ce": {"coordination": 6.8, "bond_A": 2.268, "bader_charge_e": 2.41}, "Zr": {"coordination": 6.8, "bond_A": 2.154, "bader_charge_e": 2.69}, "O": {"coordination": 3.4, "bond_A": 2.163, "bader_charge_e": -1.33}}}, "r²SCAN": {"a_b_c_A": [5.307, 5.105, 5.147]}, "PBEsol": {"a_b_c_A": [5.282, 5.082, 5.12]}, "LDA": {"a_b_c_A": [5.243, 5.048, 5.08]}, "gap_eV": {"r²SCAN+rVV10": 2.41, "r²SCAN": 2.36, "PBEsol": 2.13, "LDA": 2.2, "HSE06": 3.98}, "last_filled_and_first_empty_levels'_shifts_from_the_polar_phase_eV": {"HSE06": [-0.11, 0.0]}}, "tetragonal (P4₂/nmc)": {"search": "PET-MAD relaxed 51 starts, of which 51 kept this phase, and r²SCAN+rVV10 refined 2.", "r²SCAN+rVV10": {"a_b_c_A": [5.231, 5.127, 5.127], "volume_per_cation_site_A3": 34.37, "by_element": {"Ce": {"coordination": 7.6, "bond_A": 2.297, "bader_charge_e": 2.41}, "Zr": {"coordination": 6.7, "bond_A": 2.161, "bader_charge_e": 2.7}, "O": {"coordination": 3.4, "bond_A": 2.176, "bader_charge_e": -1.33}}, "rms_shift_from_the_pure_phase_A": 0.08, "share_of_Hf_and_Zr_with_eight_bonds_of_those_that_vacancies_allow": 1}, "r²SCAN": {"a_b_c_A": [5.261, 5.138, 5.138]}, "PBEsol": {"a_b_c_A": [5.201, 5.114, 5.114]}, "LDA": {"a_b_c_A": [5.133, 5.077, 5.077]}, "gap_eV": {"r²SCAN+rVV10": 2.56, "r²SCAN": 2.5, "PBEsol": 2.29, "LDA": 2.38, "HSE06": 4.06}, "last_filled_and_first_empty_levels'_shifts_from_the_polar_phase_eV": {"HSE06": [-0.16, 0.03]}}, "non-polar orthorhombic (Pbcn)": {"search": "PET-MAD relaxed 27 starts, of which 0 kept this phase, and r²SCAN+rVV10 refined 2.", "not_found": "In r²SCAN+rVV10 it relaxed to a structure nearer to the tetragonal phase. It ended 0.08 Å rms from the pure tetragonal phase, with 0 atoms over 0.7 Å from its sites, and 4% of the way to the polar phase. That end lies at +5.3 meV per formula unit from the polar phase."}}, "r²SCAN+rVV10_structure_of_the_polar_phase": {"cell_A": [[10.613, 0.0, 0.0], [0.0, 10.233, 0.0], [0.0, 0.0, 10.27]], "fractional_positions": {"Ce": "0.0055 0.9999 0.0111; 0.9887 0.2512 0.2590; 0.2378 0.0034 0.7522; 0.2426 0.5054 0.2520", "Zr": "0.0131 0.0058 0.5005; 0.9833 0.2422 0.7501; 0.0137 0.5129 0.9933; 0.0142 0.5111 0.5048; 0.9835 0.7389 0.2508; 0.9814 0.7371 0.7455; 0.2406 0.0066 0.2538; 0.2643 0.2422 0.9961; 0.2654 0.2392 0.5018; 0.2353 0.5077 0.7502; 0.2683 0.7390 0.0004; 0.2663 0.7424 0.4998; 0.5165 0.0098 0.9979; 0.5173 0.0089 0.4988; 0.4856 0.2404 0.2472; 0.4865 0.2446 0.7503; 0.5155 0.5084 0.9980; 0.5156 0.5091 0.4972; 0.4886 0.7475 0.2496; 0.4865 0.7390 0.7476; 0.7337 0.0114 0.2482; 0.7346 0.0072 0.7493; 0.7630 0.2459 0.9977; 0.7611 0.2420 0.5042; 0.7316 0.5112 0.2492; 0.7326 0.5070 0.7477; 0.7637 0.7395 0.9971; 0.7637 0.7433 0.4985", "O": "0.1441 0.1388 0.1272; 0.1211 0.1348 0.3807; 0.1271 0.1491 0.6229; 0.1169 0.1511 0.8759; 0.0665 0.4188 0.1671; 0.1650 0.3958 0.4284; 0.0636 0.4131 0.6842; 0.1843 0.4130 0.9302; 0.1289 0.6557 0.1198; 0.1144 0.6445 0.3784; 0.1356 0.6405 0.6233; 0.1149 0.6434 0.8702; 0.0710 0.9102 0.2034; 0.1870 0.9101 0.4405; 0.0608 0.9032 0.6756; 0.1791 0.9016 0.9376; 0.3886 0.1021 0.1263; 0.3679 0.1107 0.3756; 0.3913 0.1143 0.6210; 0.3712 0.1140 0.8788; 0.3204 0.3316 0.1697; 0.4200 0.3528 0.4173; 0.3149 0.3403 0.6778; 0.4312 0.3469 0.9233; 0.3928 0.6156 0.1207; 0.3727 0.6167 0.3787; 0.3858 0.6011 0.6255; 0.3661 0.6084 0.8740; 0.3203 0.8408 0.1784; 0.4325 0.8483 0.4237; 0.3212 0.8294 0.6735; 0.4287 0.8485 0.9196; 0.6322 0.1470 0.1251; 0.6143 0.1442 0.3759; 0.6360 0.1410 0.6271; 0.6141 0.1438 0.8751; 0.5630 0.4116 0.1763; 0.6767 0.4065 0.4252; 0.5671 0.4066 0.6724; 0.6789 0.4095 0.9242; 0.6369 0.6456 0.1259; 0.6158 0.6450 0.3755; 0.6338 0.6422 0.6244; 0.6145 0.6436 0.8752; 0.5723 0.9094 0.1745; 0.6819 0.9075 0.4233; 0.5658 0.9077 0.6754; 0.6825 0.9084 0.9266; 0.8711 0.1136 0.1290; 0.8619 0.1055 0.3814; 0.8837 0.1053 0.6270; 0.8585 0.1135 0.8723; 0.8116 0.3510 0.1731; 0.9211 0.3471 0.4434; 0.8134 0.3399 0.6830; 0.9319 0.3424 0.9305; 0.8829 0.6103 0.1222; 0.8642 0.6074 0.3734; 0.8810 0.6059 0.6235; 0.8623 0.6025 0.8720; 0.8267 0.8515 0.1668; 0.9305 0.8393 0.4293; 0.8137 0.8403 0.6750; 0.9264 0.8310 0.9171"}}, "run_times": ["one phase's search with PET-MAD, and its r²SCAN+rVV10 relaxations in our DFT code, 5 runs (96 atoms): 180 to 405 s each on 4 vCPUs (AMD EPYC).", "one phase's search with PET-MAD, and its r²SCAN+rVV10 relaxations in our DFT code, 5 runs (96 atoms): 253 to 397 s each on 8 vCPUs (AMD EPYC, Intel Xeon).", "tighter r²SCAN+rVV10 relaxations of the phases in our DFT code, 4 runs (96 atoms): 98 to 139 s each on 8 vCPUs (AMD EPYC, AMD EPYC 9755, Intel Xeon).", "r²SCAN+rVV10 single points in our DFT code, with a search for lower electronic states and Bader charges (96 atoms): 1,650 s on 8 vCPUs (Intel Xeon).", "the phases, bands and saddle relaxed again in r²SCAN, in our DFT code, with steps from PET-MAD (96 atoms): 1,928 s on 8 vCPUs (AMD EPYC).", "tighter r²SCAN relaxations of the phases in our DFT code (96 atoms): 369 s on 8 vCPUs (Intel Xeon).", "r²SCAN single points in our DFT code, with a search for lower electronic states (96 atoms): 1,076 s on 8 vCPUs (Intel Xeon).", "the phases, bands and saddle relaxed again in PBEsol, in our DFT code, with steps from PET-MAD (96 atoms): 1,093 s on 8 vCPUs (Intel Xeon).", "tighter PBEsol relaxations of the phases in our DFT code (96 atoms): 193 s on 8 vCPUs (Intel Xeon).", "PBEsol single points in our DFT code, with a search for lower electronic states (96 atoms): 631 s on 8 vCPUs (Intel Xeon).", "the phases, bands and saddle relaxed again in LDA, in our DFT code, with steps from PET-MAD (96 atoms): 1,857 s on 8 vCPUs (AMD EPYC).", "tighter LDA relaxations of the phases in our DFT code (96 atoms): 129 s on 8 vCPUs (Intel Xeon).", "LDA single points in our DFT code, with a search for lower electronic states (96 atoms): 406 s on 8 vCPUs (Intel Xeon).", "HSE06 single points in our DFT code, with a search for lower electronic states (96 atoms): 5,249 s on 16 vCPUs (Intel Xeon)."]}